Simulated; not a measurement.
{"formula": "NaInPu2Cl8", "space_group": "P2/m", "property": "refractive index and optical absorption", "method": {"name": "r²SCAN+rVV10 by independent particles, moved to HSE06's gap, without excitons, local fields, phonons or spin–orbit coupling", "program": "dft", "known_error": "We have no test on magnets, and in our tests on 54 other crystals with direct gaps over 1.2 eV, it missed the refractive index measured below the gap by 3% on average."}, "notes": ["Spin–orbit coupling, which is left out, splits a partly filled f shell, and may change the gap and this spectrum markedly.", "The onsets share the error of HSE06's gap. We have no test on such magnets, and in our tests on four magnetic dioxides of actinides HSE06 missed the measured gap by 0.3 eV on average.", "Coordinates of k are in the reciprocal axes of the conventional cell.", "The remaining notes are on the crystal's structure and ground state.", "A partly filled 5f shell has several states in r²SCAN, and a calculation can end in one that is up to 0.1 eV per atom above the lowest, with another gap and another ranking of the magnetic orders.", "r²SCAN puts the filled 5f levels of plutonium too high and the empty ones too low, so the real gap may be much wider than r²SCAN's, as it was by 1.5 to 2 eV in our tests of three dioxides.", "With spin–orbit coupling a gap in r²SCAN+rVV10 is usually too narrow, so it needn't be nearer the real one than the gap without.", "r²SCAN+rVV10 can choose the wrong magnetic order, or give one to a crystal that really has none."], "caution": "Some of these results are doubtful; see the notes after them.", "values": {"refractive_index_at_long_wavelengths": 1.8, "electronic_permittivity": 3.25, "refractive_index_at_589_nm": 1.85, "refractive_index_at_589_nm_by_polarisation": {"at 38° from a": 1.81, "along b": 1.86, "at 42° from c": 1.87}, "birefringence_at_long_wavelengths": 0.07, "birefringence_at_589_nm": 0.067, "abbe_number": null, "onset_of_direct_absorption_at_1_per_μm_eV": 2.72, "onset_above_band_gap_eV": 0.11, "onset_of_direct_absorption_at_10_per_μm_eV": 5.11, "direct_absorption_at_589_nm_per_μm": 0, "efficiency_of_an_ideal_solar_cell_0.5_μm_thick_by_direct_absorption_percent": 6.2}, "structure": {"cell": {"a": 6.649, "b": 8.628, "c": 6.302, "beta": 93.96}, "sites": [["Na", "1a", 0, 0, 0], ["In", "1b", 0, 0.5, 0], ["Pu", "2l", 0.5, 0.2446, 0.5], ["Cl", "2m", 0.2714, 0, 0.6377], ["Cl", "2n", 0.274, 0.5, 0.6114], ["Cl", "4o", 0.2658, 0.2276, 0.1405]], "relaxed_in": "r²SCAN+rVV10", "starting_structure": "a calculated one from the Alexandria database"}, "ground_state": {"method": "r²SCAN+rVV10", "program": "dft", "energy_above_hull_meV_per_atom": 90, "magnetic_order": "antiferromagnetic"}, "notes_on_the_results": {"notes": ["Every transition is moved up by 1.55 eV, which makes the least direct gap 2.64 eV, as in HSE06. The band gap in HSE06 is 2.61 eV, and without phonons nothing is absorbed between the two.", "The transition across r²SCAN+rVV10's least direct gap, at the zone-boundary point k = (0.5, 0, 0), is forbidden or nearly so: its Kane energy 2|p|²/m is under 0.01 eV. No transition at that point up to 3.0 eV higher has a mean Kane energy of 1 eV.", "Some polarisation reaches 1 per μm at 2.66 eV, and each has done so by 2.98 eV. But they don't all reach it at once until 4.60 eV.", "Up to 10 eV, the mean ε₂, smoothed by 0.1 eV, has peaks of 3.6 at 5.7 eV, 3.8 at 8.1 eV and 3.7 at 9.0 eV.", "The mean index rises by 0.0491 from 656 to 486 nm, for an Abbe number of 17.3, which doesn't count, since the crystal absorbs at or near those wavelengths.", "Sunlight (AM1.5G) offers 4.9 mA/cm² above the band gap of 2.61 eV, of which a film 500 nm thick on a mirror, with no reflection at its front, absorbs 2.9. With only the radiative loss of a perfect absorber with that gap, a film's efficiency would be 6.2%. That is as uncertain as the absorption near the edge.", "The shift exceeds the gap that it corrects, so the strength of the absorption near the edge is uncertain. Where that absorption is strong, the index is uncertain too, even at long wavelengths. In a magnet one shift for all transitions is crude, and those within an ion's own shell, which colour many such crystals, are missing. With Pu, spin–orbit coupling could lower the edge by anything from almost nothing to about 1.2 eV, and no value from this spectrum is corrected for that. If p, d or f levels of Pu form a band edge, spin–orbit coupling mixes them, which can brighten a weak or forbidden transition, though not one that parity forbids, and can shrink the spread between polarisations. r²SCAN+rVV10 misplaces the f levels of Pu, so the transitions from or to them are unreliable.", "The remaining notes are on the crystal's structure and ground state.", "The ground state's moments on plutonium are the spins alone, without the orbital moments that spin–orbit coupling brings. The real moments on plutonium, and their order, may be quite different, or they may vanish."]}, "run_times": {"this_property": ["HSE06 single point with band energies, 2 runs (12 atoms, 24 k-points, bands at 5 k-points, spin-polarised): 3.8 to 8.5 min each on 16 vCPUs.", "PBEsol+U single point, 2 runs (12 atoms, 8 k-points, spin-polarised): 15 to 20 s each on 4 vCPUs (Intel Xeon).", "PBEsol+U search for the lowest filling of the orbitals (12 atoms, 8 k-points, spin-polarised, light settings): 46 s on 4 vCPUs (Intel Xeon).", "r²SCAN+rVV10 single point with independent-particle optics, 2 runs (12 atoms, 108 k-points, spin-polarised): 55 s (1 k-point for the optics, 44 empty bands) and 16 min (88 empty bands, k·p interpolation between the k-points) on 16 vCPUs.", "Together these used 7.8 vCPU-hours."]}}